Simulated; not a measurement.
{"formula": "YAu2Zn3", "space_group": "C2/m", "property": "electric field gradients and quadrupole couplings", "method": {"name": "r²SCAN", "program": "dft", "known_error": "These runs use's own PAW data, which differ from the ground state's."}, "notes": ["The gradients are for atoms at rest. Vzz is the tensor's principal value of largest size. A coupling is the size of eQVzz/h, for the isotope's tabulated quadrupole moment Q (Stone, IAEA, INDC(NDS)-0833, 2021). A site's number counts its element's sites in the structure's order.", "Spin–orbit coupling is left out, which can move the gradients at and beside Au. In our tests it moved some heavy elements' by next to nothing, and Bi's in Bi₂Se₃ by over half."], "caution": "Some of these results are doubtful; see the notes after them.", "structure": {"cell": {"a": 13.858, "b": 4.176, "c": 8.473, "beta": 117.27}, "sites": [["Y", "4i", 0.1383, 0, 0.0179], ["Au", "4i", 0.2169, 0, 0.732], ["Au", "4i", 0.4532, 0, 0.8146], ["Zn", "4i", 0.0527, 0, 0.3894], ["Zn", "4i", 0.2966, 0, 0.4842], ["Zn", "4i", 0.4081, 0, 0.3107]], "relaxed_in": "r²SCAN", "starting_structure": "a calculated one from the Alexandria database"}, "values": {"sites": {"Y": {"Vzz_1e21_V_per_m2": 1.9, "asymmetry": 0.77}, "Au1": {"Vzz_1e21_V_per_m2": -10.3, "asymmetry": 0.51, "Vzz_axis": "at 86° to its shortest bond (to Zn)", "isotope": "197Au", "quadrupole_coupling_size_MHz": 136, "highest_NQR_line_MHz": 70.8}, "Au2": {"Vzz_1e21_V_per_m2": -11.6, "asymmetry": 0.13, "Vzz_axis": "along c", "isotope": "197Au", "quadrupole_coupling_size_MHz": 153, "highest_NQR_line_MHz": 77.0}, "Zn1": {"Vzz_1e21_V_per_m2": 3.9, "asymmetry": 0.33, "isotope": "67Zn", "quadrupole_coupling_size_MHz": 11.5, "highest_NQR_line_MHz": 3.38}, "Zn2": {"Vzz_1e21_V_per_m2": 4.22, "asymmetry": 0.31, "isotope": "67Zn", "quadrupole_coupling_size_MHz": 12.4, "highest_NQR_line_MHz": 3.67}, "Zn3": {"Vzz_1e21_V_per_m2": 6.64, "asymmetry": 0.46, "isotope": "67Zn", "quadrupole_coupling_size_MHz": 19.6, "highest_NQR_line_MHz": 5.66}}}, "ground_state": {"method": "r²SCAN", "program": "dft", "energy_above_hull_meV_per_atom": 53, "magnetic_order": "none"}, "notes_on_the_results": {"notes": ["By Löwdin's projections in the DFT code, Au1's d orbitals hold 9.67 electrons, and dxy + dx²−y² − (dxz + dyz)/2 − dz² is +0.02, with z along the axis of Vzz; Au2's d orbitals hold 9.68 electrons, and dxy + dx²−y² − (dxz + dyz)/2 − dz² is 0.00, with z along the axis of Vzz. These counts move charge from anions to cations, so they compare only between sites with like neighbours, and to about 0.03 electron. A positive imbalance makes Vzz more positive, but uneven p orbitals, which aren't counted, often outweigh it.", "The gradient at Au1 and Au2 is less sure than the known error says. Those of linear gold(I) were 11 to 38% too small, and those of square-planar gold(III) up to 1.9 mm/s off, most of all where the measured one is near zero.", "At Y, Zn1, Zn2 and Zn3, a coarser mesh of k-points may change the gradient by up to a quarter, or by 0.04 × 10²¹ V/m² where it is small.", "The remaining notes are on the crystal's structure and ground state.", "The crystal lies 53 meV per atom above another structure of this formula, one from OQMD in space group P6/mmm."]}, "run_times": {"this_property": ["r²SCAN single point with electric field gradients (12 atoms, 864 k-points): 76 s on 4 vCPUs (Intel Xeon).", "r²SCAN single point with electric field gradients on a coarser k-mesh as a check (12 atoms, 432 k-points): 53 s on 4 vCPUs (Intel Xeon).", "r²SCAN single point (12 atoms, 432 k-points): 40 s on 16 vCPUs (Intel Xeon).", "Together these used 19 vCPU-minutes."]}}